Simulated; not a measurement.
{"formula": "C20H16N14Ni", "space_group": "P-1", "property": "refractive index and optical absorption", "method": {"name": "r²SCAN+rVV10 by independent particles, moved to HSE06's gap, without excitons, local fields, phonons or spin–orbit coupling", "program": "dft", "known_error": "We have no test on magnets, and in our tests on 54 other crystals with direct gaps over 1.2 eV, it missed the refractive index measured below the gap by 3% on average."}, "notes": ["In a magnet one shift for all transitions is crude, and those within an ion's own shell, which colour many such crystals, are missing.", "HSE06 can open a false gap in a magnetic chalcogenide, pnictide or intermetallic compound of V, Cr, Fe, Co or Ni that is really a metal, or make a real gap far too wide: in one of our tests three times the measured one.", "The onsets share the error of HSE06's gap. In our tests on 44 magnetic insulators of 3d metals, HSE06 missed the measured gap, mostly an edge of absorption, by 0.7 eV on average, and was usually too wide.", "Coordinates of k are in the reciprocal axes of the conventional cell.", "The remaining notes are on the crystal's structure and ground state.", "Without a U, the gap in r²SCAN+rVV10 of a compound with moments on an open d shell can be several times too narrow.", "r²SCAN+rVV10 can choose the wrong magnetic order, or give one to a crystal that really has none."], "caution": "The crystal's structure or ground state is in some doubt; see the notes after the results.", "structure": {"cell": {"a": 7.957, "b": 8.174, "c": 8.885, "alpha": 81.51, "beta": 66.03, "gamma": 85.27}, "sites": [["Ni", "1a", 0, 0, 0], ["C", "2i", 0.0878, 0.8368, 0.3094], ["C", "2i", 0.1514, 0.4285, 0.1317], ["C", "2i", 0.1872, 0.6339, 0.4641], ["C", "2i", 0.2293, 0.3022, 0.8523], ["C", "2i", 0.2819, 0.5088, 0.9869], ["C", "2i", 0.3029, 0.8665, 0.7034], ["C", "2i", 0.3226, 0.4427, 0.8415], ["C", "2i", 0.3819, 0.1684, 0.343], ["C", "2i", 0.4308, 0.0973, 0.197], ["C", "2i", 0.4796, 0.8133, 0.606], ["N", "2i", 0.0446, 0.9012, 0.2036], ["N", "2i", 0.0704, 0.291, 0.1361], ["N", "2i", 0.1103, 0.2285, 0.9957], ["N", "2i", 0.1317, 0.7841, 0.4328], ["N", "2i", 0.2396, 0.5039, 0.5053], ["N", "2i", 0.2654, 0.9283, 0.8444], ["N", "2i", 0.3977, 0.9476, 0.8949], ["H", "2i", 0.1089, 0.4736, 0.251], ["H", "2i", 0.1865, 0.8578, 0.6718], ["H", "2i", 0.2471, 0.2464, 0.7436], ["H", "2i", 0.2412, 0.2078, 0.4115], ["H", "2i", 0.346, 0.6191, 0.9906], ["H", "2i", 0.3316, 0.0745, 0.1481], ["H", "2i", 0.4215, 0.4954, 0.7222], ["H", "2i", 0.4964, 0.2429, 0.5042]], "relaxed_in": "r²SCAN+rVV10", "starting_structure": "a measured one from the Crystallography Open Database"}, "values": {"refractive_index_at_long_wavelengths": 1.76, "electronic_permittivity": 3.1, "refractive_index_at_589_nm": 1.8, "refractive_index_at_589_nm_by_polarisation": {"at 39° from a": 1.75, "at 28° from b": 1.77, "at 7° from c": 1.86}, "birefringence_at_long_wavelengths": 0.11, "birefringence_at_589_nm": 0.113, "abbe_number": 30, "onset_of_direct_absorption_at_1_per_μm_eV": 4.32, "onset_above_band_gap_eV": 0.71, "onset_of_direct_absorption_at_10_per_μm_eV": 5.42, "direct_absorption_at_589_nm_per_μm": 0, "efficiency_of_an_ideal_solar_cell_0.5_μm_thick_by_direct_absorption_percent": 0.2}, "ground_state": {"method": "r²SCAN+rVV10", "program": "dft", "energy_above_hull_meV_per_atom": 324, "magnetic_order": "ferromagnetic", "kind_of_order_is_decided_in_this_method": false}, "notes_on_the_results": {"notes": ["Every transition is moved up by 1.49 eV, which makes the least direct gap 3.62 eV, as in HSE06. That is also its band gap, to within 0.02 eV.", "The transition across r²SCAN+rVV10's least direct gap, at the zone-boundary point k = (0.5, 0, 0), is forbidden or nearly so: its Kane energy 2|p|²/m is under 0.01 eV. The first transition at that point whose mean Kane energy is 1 eV or more lies 2.77 eV higher.", "Direct absorption that is under 1 per μm, but can still matter in a thick piece, begins at the least direct gap of 3.62 eV.", "Some polarisation reaches 1 per μm at 3.67 eV, and at 4.42 eV all of them do, a spread of 0.75 eV. The first polarisation lies at 27° from a and the last at 24° from a, 33° apart. In between, the strongest absorption falls back to 0.02 per μm, at 3.77 eV.", "Up to 11 eV, the mean ε₂, smoothed by 0.1 eV, has a peak of 5.7 at 7.5 eV.", "The remaining notes are on the crystal's structure and ground state.", "Its volume ends 6% smaller than in the measured structure from which it began. The calculation leaves out thermal and zero-point expansion.", "The magnetic order is undecided, since the lowest states are too close to rank with confidence. The spins lie 8.0 Å or more apart and hardly couple, so they would be paramagnetic at all but the lowest temperatures."]}, "run_times": {"this_property": ["HSE06 single point with band energies (51 atoms, 18 k-points, bands at 7 k-points, spin-polarised): 36 s on 32 vCPUs (AMD EPYC).", "r²SCAN+rVV10 single point with independent-particle optics (51 atoms, 80 k-points, 223 bands, k·p interpolation between the k-points, spin-polarised): 2.3 min on 16 vCPUs (Intel Xeon).", "r²SCAN+rVV10 single point with independent-particle optics (51 atoms, 80 k-points, 1 k-point for the optics, 72 empty bands, spin-polarised): 69 s on 16 vCPUs (AMD EPYC).", "Together these used 74 vCPU-minutes."]}}